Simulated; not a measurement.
{"formula": "SrNiPdGa2", "space_group": "I-4m2", "property": "plasma frequency and Fermi velocity", "method": {"name": "r²SCAN", "program": "The DFT code and BoltzTraP2 26.3.1", "known_error": "In our tests on 28 metals, its plasma frequencies missed the measured ones by 13% in the median and were mostly too high, most of all in the magnets Fe and FeSn, at 1.7 and 2.6 times the measured."}, "notes": ["BoltzTraP2 interpolated the bands from 525 irreducible k-points. The sums over the Fermi surface are at 300 K, without spin–orbit coupling. The plasma frequency is Drude's, unscreened. All electrons are taken to have one mean free path λ, which isn't calculated. Correlations that make electrons heavier are left out."], "values": {"plasma_frequency_eV": 5.38, "rms_fermi_velocity_1e5_m_per_s": 6.09, "resistivity_times_mean_free_path_1e-16_ohm_m2": 11.0, "lowest_plasma_frequency_eV": 5.0, "highest_plasma_frequency_eV": 5.56, "resistivity_times_mean_free_path_along_best_axis_1e-16_ohm_m2": 9.8, "resistivity_times_mean_free_path_along_worst_axis_1e-16_ohm_m2": 14.8}, "structure": {"cell": {"a": 4.308, "c": 10.349}, "sites": [["Sr", "2a", 0, 0, 0], ["Ni", "2c", 0, 0.5, 0.25], ["Pd", "2d", 0, 0.5, 0.75], ["Ga", "4e", 0, 0, 0.3634]], "relaxed_in": "r²SCAN", "starting_structure": "a calculated one from the Alexandria database"}, "ground_state": {"method": "r²SCAN", "program": "dft", "energy_above_hull_meV_per_atom": 73, "magnetic_order": "none"}, "notes_on_the_results": {"notes": ["The plasma frequency is 5.56 eV in the ab plane and 5.00 along c, with a root mean square of 5.38. On their own k-mesh, these sums have 0.57 states per eV and atom at the Fermi level.", "The resistivity times λ is 9.80 × 10⁻¹⁶ Ω m² in the ab plane and 14.8 along c, with a harmonic mean of 11.0."]}, "run_times": {"this_property": ["r²SCAN single point with band energies, 4 runs (5 atoms, 512 k-points): from 16 s (bands at 89 k-points) to 37 s (bands at 320 k-points) on 4 vCPUs, summing to 1.8 min.", "r²SCAN single point with band energies (5 atoms, 512 k-points, bands at 525 k-points): 15 s on 16 vCPUs (AMD EPYC).", "BoltzTraP2, band interpolation and Boltzmann transport, 3 runs (5 atoms, 5 bands): from 7 s (89 irreducible k-points) to 8 s (525 irreducible k-points) on 4 vCPUs (AMD EPYC), summing to 22 s.", "Together these used 13 vCPU-minutes."]}}